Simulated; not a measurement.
{"formula": "NiPt6Au", "space_group": "P4/mmm", "property": "plasma frequency and Fermi velocity", "method": {"name": "r²SCAN", "program": "The DFT code and BoltzTraP2 26.3.1", "known_error": "In our tests on 28 metals, its plasma frequencies missed the measured ones by 13% in the median and were mostly too high, most of all in the magnets Fe and FeSn, at 1.7 and 2.6 times the measured."}, "notes": ["BoltzTraP2 interpolated the bands from 3919 irreducible k-points. The sums over the Fermi surface are at 300 K, without spin–orbit coupling. The plasma frequency is Drude's, unscreened. All electrons are taken to have one mean free path λ, which isn't calculated. Correlations that make electrons heavier are left out.", "These are the figures of the magnetic order that is given, and can change much with that order.", "The remaining notes are on the crystal's structure and ground state.", "r²SCAN can give a metal moments that are too large, or that the real one lacks, and can choose the wrong order."], "structure": {"cell": {"a": 3.92, "c": 7.838}, "sites": [["Ni", "1a", 0, 0, 0], ["Pt", "1c", 0.5, 0.5, 0], ["Pt", "1d", 0.5, 0.5, 0.5], ["Pt", "4i", 0, 0.5, 0.2372], ["Au", "1b", 0, 0, 0.5]], "relaxed_in": "r²SCAN", "starting_structure": "a calculated one from the Alexandria database"}, "values": {"plasma_frequency_eV": 4.75, "rms_fermi_velocity_1e5_m_per_s": 3.67, "resistivity_times_mean_free_path_1e-16_ohm_m2": 8.87, "lowest_plasma_frequency_eV": 4.0, "highest_plasma_frequency_eV": 5.08, "resistivity_times_mean_free_path_along_best_axis_1e-16_ohm_m2": 8.07, "resistivity_times_mean_free_path_along_worst_axis_1e-16_ohm_m2": 11.1}, "ground_state": {"method": "r²SCAN", "program": "dft", "energy_above_hull_meV_per_atom": 35, "magnetic_order": "antiferromagnetic"}, "notes_on_the_results": {"notes": ["The plasma frequency is 5.08 eV in the ab plane and 4.00 along c, with a root mean square of 4.75. On their own k-mesh, these sums have 0.96 states per eV and atom at the Fermi level.", "The resistivity times λ is 8.07 × 10⁻¹⁶ Ω m² in the ab plane and 11.1 along c, with a harmonic mean of 8.87."]}, "run_times": {"this_property": ["r²SCAN single point with band energies, 33 runs (16 atoms, 400 k-points, spin-polarised): from 27 s (bands at 38 k-points) to 96 s (bands at 301 k-points) on 16 vCPUs (AMD EPYC), summing to 39 min.", "BoltzTraP2, band interpolation and Boltzmann transport, 5 runs (16 atoms, 32 bands): from 6 s (38 irreducible k-points) to 28 s (1,391 irreducible k-points) on 4 vCPUs (AMD EPYC), summing to 73 s.", "BoltzTraP2, band interpolation and Boltzmann transport (16 atoms, 32 bands, 3,919 irreducible k-points): 1.7 min on 32 vCPUs (AMD EPYC).", "Together these used 11 vCPU-hours."]}}